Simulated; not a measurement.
{"formula": "IrCu7Zn4", "space_group": "P-1", "property": "relaxed structure and formation energy", "method": {"name": "r²SCAN", "program": "dft", "known_error": "On alloys and other crystals with few anions or none in our tests, it missed measured formation enthalpies by 0.05 eV per atom and volumes by 1.5% on average. Its competing phases and elements may have used any of our builds. Put on one zero, their energies agreed within 0.13 meV per atom in nine of ten, but about one magnetic run in fifty ended in another state."}, "notes": ["A learned potential took the relaxation's first steps, and DFT finished it. No distortion of lower symmetry was looked for, except any that an order of spins or orbitals brings, so the crystal may be unstable against one.", "The values with spin–orbit coupling rest on a further run, with no atom moved. All the others leave it out.", "The hull is built from a list of measured and predicted phases of these elements, in the same method. Most of those were relaxed by a learned potential and then loosely by DFT, which in a few left the potential's cell as it was.", "In our tests the cohesive energies of 22 transition metals missed by 0.4 eV per atom on average, and a compound carries its elements' errors in proportion.", "The states at the Fermi level are averaged over about 0.1 eV.", "A label such as Cu1 counts that element's sites, in the structure's order.", "The formation energy is relative to fcc Ir, fcc Cu and hcp Zn.", "Our list of phases has no other structure of this formula, so none was compared."], "structure": {"cell": {"a": 4.53, "b": 5.176, "c": 6.895, "alpha": 101.04, "beta": 96.08, "gamma": 107.85}, "sites": [["Ir", "1a", 0, 0, 0], ["Cu", "1c", 0, 0.5, 0], ["Cu", "2i", 0.0011, 0.1723, 0.667], ["Cu", "2i", 0.497, 0.9129, 0.1717], ["Cu", "2i", 0.4985, 0.2459, 0.5006], ["Zn", "2i", 0.0022, 0.3245, 0.3383], ["Zn", "2i", 0.4958, 0.584, 0.8316]], "relaxed_in": "r²SCAN", "before_relaxation": {"source": "a calculated one from the Alexandria database", "space_group": "P-1", "cell": {"a": 4.59, "b": 5.249, "c": 6.99, "alpha": 101.57, "beta": 96.14, "gamma": 107.23}, "sites": [["Ir", "1a", 0, 0, 0], ["Cu", "1c", 0, 0.5, 0], ["Cu", "2i", 0.001, 0.1723, 0.6685], ["Cu", "2i", 0.4973, 0.9125, 0.1709], ["Cu", "2i", 0.4989, 0.2459, 0.5016], ["Zn", "2i", 0.002, 0.3233, 0.3389], ["Zn", "2i", 0.4978, 0.5857, 0.832]]}}, "values": {"formation_energy_eV_per_atom": -0.072, "energy_above_hull_meV_per_atom": 55, "cohesive_energy_eV_per_atom": 3.43, "band_gap_eV": 0.0, "states_at_fermi_level_per_eV_per_atom": 0.3, "unenhanced_sommerfeld_coefficient_mJ_per_K2_per_mol_of_atoms": 0.7, "density_g_per_cm3": 10.04, "volume_Å3_per_atom": 12.39, "magnetic_order": "none", "formation_energy_with_spin_orbit_eV_per_atom": -0.072, "band_gap_with_spin_orbit_eV": 0.0, "states_at_fermi_level_with_spin_orbit_per_eV_per_atom": 0.29, "dimensions_of_bonding": 3, "is_polar": false, "nearest_neighbours_Å": {"Cu–Zn": 2.54, "Cu–Cu": 2.55, "Ir–Zn": 2.58}, "neighbours": {"Ir": "4 Zn (2 at 2.58 and 2 at 2.60 Å) and 8 Cu (2 at 2.59, 2 at 2.62 and 4 at 2.63 Å) [cuboctahedron]", "Cu1": "4 Cu (2 at 2.56 and 2 at 2.58 Å), 2 Ir at 2.59 Å and 6 Zn (2 at 2.59, 2 at 2.64 and 2 at 2.66 Å) [cuboctahedron]", "Cu2": "4 Zn (2 at 2.54, 1 at 2.56 and 1 at 2.62 Å), 7 Cu at 2.57 to 2.63 Å and 1 Ir at 2.62 Å [cuboctahedron]", "Cu3": "6 Cu at 2.55 to 2.69 Å, 4 Zn at 2.57 to 2.62 Å and 2 Ir at 2.63 Å [cuboctahedron]", "Cu4": "7 Cu at 2.55 to 2.63 Å and 5 Zn at 2.58 to 2.61 Å [cuboctahedron]", "Zn1 and Zn2": "8 Cu at 2.54 to 2.66 Å, 1 Ir at 2.58 to 2.60 Å and 3 Zn at 2.60 to 2.64 Å [cuboctahedron]"}, "lowest_mixture_of_other_formulas": [{"formula": "Cu3Zn", "space_group": "Pm-3m", "share_of_atoms": 0.667, "formation_energy_eV_per_atom": -0.076, "structure_is_by_analogy": true}, {"formula": "IrCuZn2", "space_group": "P4/mmm", "share_of_atoms": 0.333, "formation_energy_eV_per_atom": -0.231, "structure_is_from": "Alexandria"}], "energy_above_that_mixture_meV_per_atom": 55}, "notes_on_the_results": {"notes": ["No lower state came from starting with parallel or opposed spins."]}, "run_times": {"relaxation_and_ground_state": ["The learned potential PET-MAD, first guess at the structure, which DFT may not use (12 atoms): 12 s on 4 vCPUs (AMD EPYC).", "r²SCAN single point (12 atoms, 60 k-points, spin-polarised): 21 s on 4 vCPUs (AMD EPYC).", "r²SCAN single point, 13 runs: from 6 s (12 atoms, 240 k-points, light settings) to 47 s (24 atoms, 120 k-points, spin-polarised, light settings) on 16 vCPUs, summing to 4.8 min.", "r²SCAN relaxation, 2 runs (12 atoms, 5 steps): 21 s (280 k-points) and 41 s (624 k-points) on 16 vCPUs (AMD EPYC).", "r²SCAN single point with band energies (12 atoms, 315 k-points, bands at 797 k-points): 28 s on 16 vCPUs (AMD EPYC).", "r²SCAN single point with density of states (12 atoms, 140 k-points, 1,120-point k-mesh for the density of states): 19 s on 16 vCPUs (AMD EPYC).", "r²SCAN+SOC single point with density of states (12 atoms, 140 k-points, 1,120-point k-mesh for the density of states): 1.9 min on 16 vCPUs (Intel Xeon).", "Together these used 2.3 vCPU-hours."]}}